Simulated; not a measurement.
{"formula": "NaMgMnBr5", "space_group": "C2/c", "property": "effective masses", "method": {"name": "r²SCAN+U+rVV10 without spin–orbit coupling or phonons, as the bare bands' conductivity masses, averaged over each edge's carriers at 300 K", "program": "The DFT code and BoltzTraP2 26.3.1"}, "notes": ["A carrier's mass is the harmonic mean over directions.", "The distance to the next band is the least at one k-point, among the states within 0.1 eV of the edge.", "The moments are held in their order, which a real crystal may have lost at 300 K. Another order, even of nearly the same energy, can halve or double a heavy mass.", "Values are capped at 50 mₑ. A heavier mass is only rough, and the interpolation's noise can make it far too light.", "These masses can depend strongly on the U, and with the same U two codes differed by a quarter in one of our tests. Real carriers in such a crystal may hop as small polarons, which are left out.", "The remaining notes are on the crystal's structure and ground state.", "In our tests on five chlorides and bromides, the gap in r²SCAN with a U was up to 1.5 eV too narrow.", "r²SCAN+U+rVV10 can choose the wrong magnetic order, or give one to a crystal that really has none."], "caution": "Some of these results are doubtful; see the notes after them.", "values": {"electron_mass_mₑ": 0.41, "electron_masses_by_direction_mₑ": {"at 5° from c": 0.39, "at 5° from the normal to the bc plane": 0.41, "along b": 0.43}, "electron_density_of_states_mass_mₑ": 0.39, "effective_density_of_conduction_states_at_300_K_per_cm3": 6.1e+18, "distance_to_the_next_conduction_band_of_its_spin_eV": 0.23, "hole_mass_mₑ": 4.2, "hole_masses_by_direction_mₑ": {"at 5° from [101]": 1.5, "at 12° from [10−1]": 23, "along b": "over 50"}, "hole_density_of_states_mass_mₑ": 8.1, "effective_density_of_valence_states_at_300_K_per_cm3": 5.8e+20, "distance_to_the_next_valence_band_of_its_spin_eV": 0.0}, "structure": {"cell": {"a": 8.69, "b": 11.89, "c": 9.661, "beta": 111.91}, "sites": [["Na", "4e", 0, 0.3479, 0.25], ["Mg", "4a", 0, 0, 0], ["Mn", "4e", 0, 0.686, 0.25], ["Br", "4e", 0, 0.0901, 0.25], ["Br", "8f", 0.1427, 0.193, 0.6242], ["Br", "8f", 0.1835, 0.4367, 0.9566]], "relaxed_in": "r²SCAN+U+rVV10 (U = 1.7 eV on Mn)", "starting_structure": "a calculated one from the Alexandria database"}, "ground_state": {"method": "r²SCAN+U+rVV10", "program": "dft", "energy_above_hull_meV_per_atom": 86, "magnetic_order": "antiferromagnetic"}, "notes_on_the_results": {"notes": ["Holes: 1.52 mₑ at 5° from [101], 23.3 at 12° from [10−1] and 130 along b, with a harmonic mean of 4.22. Their density-of-states mass, with all bands and valleys, is 8.07 mₑ. At the edge's own wavevector, the next band of its spin lies 0.06 eV lower. Among the states within 0.1 eV of the edge, that vertical distance falls to zero.", "The magnetic cell is twice as large as the crystal's primitive cell. That folds the bands, so the next band can be the same one, brought from another wavevector."], "on_the_method": {"known_error": "We have no test on magnets or on bands as narrow as its holes', whose masses depend strongly on the functional and the U, and whose real carriers often hop as small polarons."}}, "run_times": {"this_property": ["r²SCAN+U+rVV10 single point with band energies, 8 runs (32 atoms, 48 k-points, spin-polarised): from 30 s (bands at 5 k-points) to 6.8 min (bands at 160 k-points) on 16 vCPUs (Intel Xeon), summing to 35 min.", "BoltzTraP2, band interpolation and Boltzmann transport (32 atoms, 32 bands, 410 irreducible k-points): 19 s on 4 vCPUs (AMD EPYC).", "Together these used 9.3 vCPU-hours."]}}